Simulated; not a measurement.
{"formula": "Na5ErMo4O16", "space_group": "I4_1/a", "property": "band gap under pressure", "method": {"name": "r²SCAN, from cells of slightly less and more volume with the shape and atoms relaxed, at 0 K", "program": "our DFT code", "known_error": "In our tests of r²SCAN on nine mostly stiff crystals without moments, the gap's dE/d ln V was on average 1.0 eV from the measured one and its dE/dP 7 meV per GPa, though a soft crystal's error per GPa can be many times that; none of those tests used our PAW files with 4f in the core."}, "notes": ["With 4f held in the core, the band edges are those of the other electrons, and the real crystal may have a 4f level between them.", "The remaining notes are on the crystal's structure and ground state.", "Er is calculated as trivalent, with its 4f electrons held in the core, so their moment and levels are left out. Its PAW file is pslibrary's, regenerated with an added f projector that was set by agreement with VASP.", "The gap in r²SCAN is usually too narrow, but the 4f levels that are left out, above all Pr's and Tb's, can really lie inside a wide gap, and make the real one narrower still."], "caution": "Some of these results are doubtful; see the notes after them.", "values": {"gap_slope_with_pressure_meV_per_GPa": -0.4, "gap_slope_with_log_volume_eV": 0.02, "least_direct_gap_slope_with_log_volume_eV": 0.02, "hydrostatic_bulk_modulus_GPa": 57.5}, "structure": {"origin_choice": 2, "cell": {"a": 11.342, "c": 11.294}, "sites": [["Na", "4a", 0, 0.25, 0.125], ["Na", "16f", 0.12, 0.0455, 0.8444], ["Er", "4b", 0, 0.25, 0.625], ["Mo", "16f", 0.0927, 0.0678, 0.364], ["O", "16f", 0.0309, 0.3977, 0.2755], ["O", "16f", 0.061, 0.3621, 0.7875], ["O", "16f", 0.0817, 0.428, 0.5607], ["O", "16f", 0.1802, 0.4654, 0.9791]], "relaxed_in": "r²SCAN", "starting_structure": "a calculated one from the Materials Project"}, "ground_state": {"method": "r²SCAN", "program": "our DFT code", "energy_above_hull_meV_per_atom": 0, "band_gap_eV": 4.24, "magnetic_order_without_4f_moments": "none"}, "notes_on_the_results": {"notes": ["With 2% less and more volume (steps of 0.02 in ln V), and the shape and atoms relaxed, the pressure changes by +1.21 and −1.09 GPa, which is a bulk modulus of 57.5 GPa. Each 1% of volume changes a by 0.33% and c by 0.34%.", "The r²SCAN gap changes by −1 meV when squeezed and by 0 meV when stretched, so dE/d ln V is 0.02 eV and dE/dP is −0.4 meV per GPa.", "The gap stays direct, so the least direct gap has nearly the same slope.", "A slope of under 1 eV in the volume is within the method's error, so even its sign is unsure."]}, "run_times": {"this_property": ["Our DFT code, r²SCAN relaxation in a fixed cell, 5 runs (52 atoms, 4×4×4 k-mesh): from 44 s (2 steps) to 1.8 min (5 steps) on 16 vCPUs (Intel Xeon), summing to 5.3 min.", "Our DFT code, r²SCAN single point with band energies, 3 runs (52 atoms, 16 k-points, bands at 31 k-points): 29 to 35 s each on 16 vCPUs (Intel Xeon), summing to 94 s.", "Together these used 1.8 vCPU-hours."]}}